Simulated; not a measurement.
{"formula": "AgHg3SbO6", "space_group": "R-3c", "property": "electronic permittivity and Born charges", "method": {"name": "HSE06 perturbation theory, with the ions held, on the structure from r²SCAN", "program": "dft", "known_error": "In our tests of HSE06 on 19 crystals without moments, the electronic permittivity was typically 2% from the measured one, and at worst 35% too low."}, "notes": ["The indices and the reflectance, at normal incidence, hold well below the gap and above the vibrations, and the polarisability is by Clausius and Mossotti's relation. A single permittivity is a mean over directions, and the single index and the reflectance follow from the mean electronic permittivity. The principal indices are listed lowest first, and the birefringence is their spread.", "Tensors have x along a and y in the plane of a and b, and a Born tensor is that of the atom at its site's listed position, with a row for each direction of the field.", "The structure's stability wasn't tested in HSE06.", "The values leave out spin–orbit coupling.", "The remaining notes are on the crystal's structure and ground state.", "r²SCAN puts Cu's and Ag's filled d levels too high, so such a compound's gap is typically 0.8 to 1.5 eV too narrow, and can close."], "caution": "Some of these results are doubtful; see the notes after them.", "values": {"electronic_permittivity": 4.36, "refractive_index": 2.09, "principal_refractive_indices": [2.004, 2.129, 2.129], "birefringence": 0.125, "reflectance_below_the_gap": 0.124, "electronic_polarisability_Å3_per_formula_unit": 21.4, "electronic_permittivity_tensor": [[4.53, 0, 0], [0, 4.53, 0], [0, 0, 4.02]], "born_charges_e": [{"site": "Ag", "mean": 1.37, "tensor": [[1.08, 0, 0], [0, 1.08, 0], [0, 0, 1.95]]}, {"site": "Hg", "mean": 2.0, "tensor": [[1.54, 0, 0], [0, 2.93, -0.08], [0, 0.11, 1.52]]}, {"site": "Sb", "mean": 4.69, "tensor": [[4.75, -1.14, 0], [1.14, 4.75, 0], [0, 0, 4.56]]}, {"site": "O", "mean": -2.01, "tensor": [[-1.86, -0.53, 0.04], [-0.22, -2.32, 0.37], [-0.01, 0.29, -1.84]]}]}, "structure": {"cell": {"a": 9.655, "c": 12.609}, "sites": [["Ag", "6a", 0, 0, 0.25], ["Hg", "18e", 0.3427, 0, 0.25], ["Sb", "6b", 0, 0, 0], ["O", "36f", 0.0914, 0.193, 0.4062]], "relaxed_in": "r²SCAN", "starting_structure": "a measured one from the Crystallography Open Database"}, "ground_state": {"method": "r²SCAN", "program": "dft", "energy_above_hull_meV_per_atom": 16, "magnetic_order": "none"}, "notes_on_the_results": {"notes": ["Where the gap without exact exchange is narrow or closed, as it is here, HSE06's electronic permittivity can be far off."]}, "run_times": {"this_property": ["HSE06 single point (22 atoms, 32 k-points): 18 s on 16 vCPUs (AMD EPYC).", "HSE06 DFPT permittivity and Born charges with their ground state (22 atoms, 32 k-points, further k-points of its own for the field's response): 3.1 min on 32 vCPUs (Intel Xeon).", "Together these used 1.8 vCPU-hours."]}}